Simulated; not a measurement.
{"formula": "CaAgZnF6", "space_group": "P4_2nm", "property": "magnetic ground state among collinear orders", "method": {"name": "r²SCAN", "program": "dft", "known_error": "On insulators without a U in our tests, it told rightly whether a magnet has a net moment or is an antiferromagnet in 124 of 135, missed measured ordered moments by 0.4 μB on average, and gave an order to 9 of 22 that really have none. Its competing phases and elements may have used one too. Put on one zero, their energies agreed within 0.13 meV per atom in nine of ten, but about one magnetic run in fifty ended in another state."}, "notes": ["The moments are spins alone, and a site's is that within a sphere whose radius is about 0.4 of its atom's shortest bond.", "A label such as F2 counts that element's sites, in the structure's order."], "caution": "Some of these results are doubtful; see the notes after them.", "values": {"magnetic_order": "antiferromagnetic", "kind_of_order_is_decided_in_this_method": true, "net_moment_μB_per_formula_unit": 0.0, "site_moments_μB": {"Ag": [0.58, -0.58], "F2": [0.11, -0.11], "F3": [0.03, -0.03]}, "list_of_orders": [{"order": "the ground state's order (spins opposed in half of the Ag–Ag pairs at 4.91 Å and half at 6.24 Å)", "energy_meV_per_magnetic_atom": -6.8}, {"order": "spins opposed in all of the Ag–Ag pairs at 4.91 Å and half at 6.24 Å", "energy_meV_per_magnetic_atom": -1.3}, {"order": "parallel spins", "energy_meV_per_magnetic_atom": 0}, {"order": "spins opposed in none of the Ag–Ag pairs at 4.91 Å and half at 6.24 Å", "energy_meV_per_magnetic_atom": 0.2}]}, "structure": {"cell": {"a": 4.909, "c": 10.37}, "sites": [["Ag", "2a", 0, 0, 0], ["Ca", "2a", 0, 0, 0.3291], ["Zn", "2a", 0, 0, 0.6667], ["F", "4c", 0.1862, 0.1862, 0.8161], ["F", "4c", 0.1974, 0.1974, 0.5089], ["F", "4c", 0.2163, 0.2163, 0.166]], "relaxed_in": "r²SCAN", "starting_structure": "a calculated one from the Alexandria database"}, "ground_state": {"method": "r²SCAN", "program": "dft", "energy_above_hull_meV_per_atom": 75}, "notes_on_the_results": {"notes": ["By their coarse meshes of k-points, the list's energies can be several meV off.", "Spins are opposed in half of the Ag–Ag pairs at 4.91 Å and in half at 6.24 Å. The spins form (100) layers 2.5 Å apart, two up and two down.", "This is the lowest state found from eight collinear starts. The list's distances and energies, per Ag, are from rougher runs with fewer k-points, on the structure relaxed from parallel spins. With the full k-points, and relaxed only where that promised a gain, this state lies 6.8 meV per Ag below parallel spins. Relaxing this order promised next to no gain, so its structure is the one to which the parallel start relaxed. The list leaves out further states, from +0.3 up.", "Without a U, the gap in r²SCAN of a compound with moments on an open d shell can be several times too narrow."]}}